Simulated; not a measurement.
{"formula": "Sr2Zn6Ge3", "space_group": "P-62m", "property": "plasma frequency and Fermi velocity", "method": {"name": "r²SCAN", "program": "The DFT code and BoltzTraP2 26.3.1", "known_error": "In our tests on 28 metals, its plasma frequencies missed the measured ones by 13% in the median and were mostly too high, most of all in the magnets Fe and FeSn, at 1.7 and 2.6 times the measured."}, "notes": ["BoltzTraP2 interpolated the bands from 228 irreducible k-points. The sums over the Fermi surface are at 300 K, without spin–orbit coupling. The plasma frequency is Drude's, unscreened. All electrons are taken to have one mean free path λ, which isn't calculated. Correlations that make electrons heavier are left out."], "values": {"plasma_frequency_eV": 2.94, "rms_fermi_velocity_1e5_m_per_s": 5.94, "resistivity_times_mean_free_path_1e-16_ohm_m2": 35.1, "lowest_plasma_frequency_eV": 2.01, "highest_plasma_frequency_eV": 4.23, "resistivity_times_mean_free_path_along_best_axis_1e-16_ohm_m2": 17.5, "resistivity_times_mean_free_path_along_worst_axis_1e-16_ohm_m2": 70.8}, "structure": {"cell": {"a": 7.71, "c": 4.24}, "sites": [["Sr", "2c", "1/3", "2/3", 0], ["Zn", "3f", 0.1859, 0, 0], ["Zn", "3g", 0.7033, 0, 0.5], ["Ge", "3g", 0.3618, 0, 0.5]], "relaxed_in": "r²SCAN", "starting_structure": "a calculated one, made by putting other elements into a structure from the Materials Project or the Crystallography Open Database and relaxing it with the learned potential PET-OMat"}, "ground_state": {"method": "r²SCAN", "program": "dft", "energy_above_hull_meV_per_atom": 10, "magnetic_order": "none"}, "notes_on_the_results": {"notes": ["The plasma frequency is 2.01 eV in the ab plane and 4.23 along c, with a root mean square of 2.94. On their own k-mesh, these sums have 0.19 states per eV and atom at the Fermi level.", "The resistivity times λ is 70.8 × 10⁻¹⁶ Ω m² in the ab plane and 17.5 along c, with a harmonic mean of 35.1."]}, "run_times": {"this_property": ["r²SCAN single point with band energies (11 atoms, 225 k-points, bands at 42 k-points): 21 s on 4 vCPUs (AMD EPYC).", "r²SCAN single point with band energies, 4 runs (11 atoms, 225 k-points): from 13 s (bands at 108 k-points) to 27 s (bands at 320 k-points) on 16 vCPUs (AMD EPYC), summing to 73 s.", "BoltzTraP2, band interpolation and Boltzmann transport, 3 runs (11 atoms, 3 bands): from 4 s (108 irreducible k-points) to 5 s (228 irreducible k-points) on 4 vCPUs (AMD EPYC), summing to 14 s.", "Together these used 22 vCPU-minutes."]}}